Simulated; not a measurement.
{"formula": "KNaNpCl6", "space_group": "P-31c", "property": "magnetic ordering temperature, exchange couplings and magnons", "method": {"name": "r²SCAN+U (U = 1 eV on Np) fit to collinear orders' energies, with a classical Monte Carlo", "program": "The DFT code and UppASD 6.0.2", "known_error": "Our tests had too few crystals with such spins to give its error."}, "notes": ["These values belong to the calculated collinear order, which may well not be the real one, and another order would have others.", "The couplings are from the energies of collinear orders, with the relaxed crystal held. 9 runs were made, in cells of up to 36 atoms. The k-meshes have 8 to 32 points.", "The remaining notes are on the crystal's structure and ground state.", "The ground state's moments on neptunium are the spins alone, without the orbital moments that spin–orbit coupling brings. The real moments on neptunium, and their order, may be quite different, or they may vanish.", "With spin–orbit coupling a gap in r²SCAN+U is usually too narrow, so it needn't be nearer the real one than the gap without.", "r²SCAN+U can choose the wrong magnetic order, or give one to a crystal that really has none."], "caution": "Some of these results are doubtful; see the notes after them.", "structure": {"cell": {"a": 7.064, "c": 13.32}, "sites": [["K", "2b", 0, 0, 0], ["Na", "2c", "1/3", "2/3", 0.25], ["Np", "2d", "2/3", "1/3", 0.25], ["Cl", "12i", 0.0193, 0.3722, 0.6377]], "relaxed_in": "r²SCAN+U (U = 1 eV on Np)", "starting_structure": "a calculated one from the Alexandria database"}, "values": {"curie_temperature_K": null}, "ground_state": {"method": "r²SCAN+U", "program": "dft", "energy_above_hull_meV_per_atom": 0, "magnetic_order": "ferromagnetic", "kind_of_order_is_decided_in_this_method": false}, "notes_on_the_results": {"notes": ["The fit is too poor for any of the figures below to be given as a value. Such a misfit comes from couplings of more than two spins, from orbitals that are filled differently in different orders, or from longer couplings than could be fitted.", "They are fitted to E = −Σ J e·e over pairs of unit vectors, so a positive J favours parallel spins. There are 2 couplings, out to 7.8 Å, which take in those of longer bonds. The fit misses the energies by 0.00 meV per spin, where those energies span 0.01 meV per spin. The spins are Np 3.0 μB, by the orders' net moments. Spin–orbit coupling is left out, and the functional describes the f moments of Np badly, so what follows may be far from the truth.", "No coupling reaches 0.01 meV, so its spins are as good as free, and there are no values.", "The remaining notes are on the crystal's structure and ground state.", "The magnetic order is undecided, since the lowest states are too close to rank with confidence. The spins lie 7.1 Å or more apart and hardly couple, so they would be paramagnetic at all but the lowest temperatures."]}, "run_times": {"this_property": ["r²SCAN+U single point, 2 runs (18 atoms, 32 k-points, spin-polarised): 1.8 to 2.2 min each on 4 vCPUs (Intel Xeon).", "r²SCAN+U single point, 7 runs (36 atoms, spin-polarised): from 20 s to 76 s (both of those: 12 k-points) on 16 vCPUs, summing to 5.0 min.", "Together these used 97 vCPU-minutes."]}}